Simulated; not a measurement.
{"formula": "TlAgAcCl5", "space_group": "C2/c", "property": "orbital make-up of the electronic states", "method": {"name": "r²SCAN+rVV10, with Löwdin's projections of the states", "program": "our DFT code", "known_error": "In our tests on 61 crystals, our DFT code and VASP agreed within 0.05 eV on a centre and 1 point on a share nine times in ten, but another choice of orbitals often changes a share by 10 to 60% of itself, and typically moves a centre by 0.1 eV, or by 0.3 for an early metal's d and 0.7 for a metal's p."}, "notes": ["Our DFT code projects the states on free atoms' orbitals, made orthogonal by Löwdin's method, and our own script averages over energy, so counts and shares are approximate.", "A shell's centre is the mean energy of the middle 80% of its filled states, over all its element's atoms, and its marks are the means around their 10% and 90% points. Its count includes its share of the bonds, so a formally empty shell has one too.", "Energies are from the valence-band top, and states are counted down to −12 eV, or −17 for Tl 6s, Tl 6p, Ac 6d and Cl 3p. A shell may have gaps between its marks, so its centre is a mean and needn't be a level. Weight in a distant band can pull a mark far out, and the centre too.", "The shares of the highest filled and the lowest empty state are means over any states that are degenerate with them. Those within 0.3 eV can differ, since a flatter band nearby can outweigh that state.", "The rest of the states lies in shells that aren't named, such as most elements' outer s, or in no orbital, as between the atoms. Most metals' empty p shells aren't projected on, so their neighbours' counts and shares take in part of that weight.", "The d shell of Ac is wide enough to take in part of the neighbours' states, so its weight in the filled states can be too high.", "The f shell of Ac is empty in the free atom, so its count is mixed in from other states, and its weight in the filled states depends much on the projection.", "These states are calculated without spin–orbit coupling, which would split Tl 6p.", "The remaining notes are on the crystal's structure and ground state.", "r²SCAN+rVV10 puts Cu's and Ag's filled d levels too high, so such a compound's gap is typically 1 to 2 eV too narrow, and can close.", "With spin–orbit coupling a gap in r²SCAN+rVV10 is usually too narrow, so it needn't be nearer the real one than the gap without."], "caution": "The crystal's structure or ground state is in some doubt; see the notes after the results.", "structure": {"cell": {"a": 8.576, "b": 11.91, "c": 9.998, "beta": 103.25}, "sites": [["Tl", "4e", 0, 0.3895, 0.25], ["Ag", "4e", 0, 0.6545, 0.25], ["Ac", "4a", 0, 0, 0], ["Cl", "4e", 0, 0.1212, 0.25], ["Cl", "8f", 0.1527, 0.1923, 0.6414], ["Cl", "8f", 0.1776, 0.4155, 0.9772]], "relaxed_in": "r²SCAN+rVV10", "starting_structure": "a calculated one from the Alexandria database"}, "values": {"filled_shells": {"Tl 6s": {"electrons_per_atom": 1.9, "centre_eV": -3.27, "lower_mark_eV": -4.7, "upper_mark_eV": -0.5}, "Tl 6p": {"electrons_per_atom": 0.7, "centre_eV": null, "lower_mark_eV": null, "upper_mark_eV": -1.2}, "Ag 4d": {"electrons_per_atom": 9.9, "centre_eV": -1.72, "lower_mark_eV": -3.2, "upper_mark_eV": -0.4}, "Ac 6d": {"electrons_per_atom": 1.5, "centre_eV": null, "lower_mark_eV": null, "upper_mark_eV": -1.3}, "Ac 5f": {"electrons_per_atom": 0.4, "centre_eV": -2.05, "lower_mark_eV": -3.5, "upper_mark_eV": -0.7}, "Cl 3p": {"electrons_per_atom": 5.4, "centre_eV": -2.19, "lower_mark_eV": -3.4, "upper_mark_eV": -0.8}}, "shares_within_0.3_eV_of_the_valence_band_top_percent": {"Cl 3p": 46, "Ag 4d": 39, "Tl 6s": 10, "Ac 6d": 2, "Ac 5f": 1, "Tl 6p": 1, "the rest": 2}, "shares_within_0.3_eV_of_the_conduction_band_bottom_percent": {"Tl 6p": 39, "Ac 6d": 10, "Cl 3p": 10, "Tl 6s": 1, "Ac 5f": 1, "Ag 4d": 1, "the rest": 37}, "shares_of_the_highest_filled_state_percent": {"Cl 3p": 46, "Ag 4d": 33, "Tl 6s": 17, "Ac 5f": 2, "Tl 6p": 1, "the rest": 1}, "shares_of_the_lowest_empty_state_percent": {"Tl 6p": 35, "Ac 6d": 20, "Cl 3p": 7, "Tl 6s": 1, "Ag 4d": 1, "the rest": 36}}, "ground_state": {"method": "r²SCAN+rVV10", "program": "our DFT code", "energy_above_hull_meV_per_atom": 142, "magnetic_order": "none"}, "notes_on_the_results": {"notes": ["Part of Tl 6p lies far down, among the s bands, which pull its lower mark down to −14.8 eV, and can pull its centre too, which comes out at −4.60 eV, so neither is given as a value.", "Part of Ac 6d lies far down, among the s bands, which pull its lower mark down to −14.5 eV, and can pull its centre too, which comes out at −4.91 eV, so neither is given as a value.", "The remaining notes are on the crystal's structure and ground state.", "The crystal's relaxation moved far from the starting structure."]}, "run_times": {"this_property": ["Our DFT code, r²SCAN+rVV10 single point with density of states (16 atoms, 48 k-points, 384-point k-mesh for the density of states): 31 s on 16 vCPUs (AMD EPYC)."]}}